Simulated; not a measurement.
{"series": "the N vacancy in a stack of SiO₂ on GaN(1-100), by its depth at interface 2, GaN(1-100) under SiO₂", "what_changes": "its depth, and with it the local bonds and strain, and the potential of any built-in field, which in a glass is an accident of this small cell", "about": "These values are gathered from the members' own records, and the series may have further members that aren't given here. A pair of members is compared in the methods that have both. The methods disagree on it if two put it in opposite orders, each by more than any stated margin, and it's otherwise too close to tell if one is within that margin. Signs are counted likewise. A percentage is null where the mean size is within the margin. Agreement between methods doesn't show that they're right.", "quantities": [{"quantity": "the level +3/+2, in eV over the valence edge of GaN", "methods_and_checks": ["Plane-wave PAW DFT, with waves that fade out about a cutoff of 510 eV and end at 561, the one k-point (¼, ¼, ¼) and 0.01 eV of Gaussian smearing. The meta-GGA r²SCAN and the screened hybrid HSE06 each relaxed all the atoms, at a fixed lattice. Each cell is a periodic stack of 200 to 350 atoms or so, and a charge's images are corrected for in a model of layered dielectrics. Each charge has the lowest form that a search found near that site with the charge kept at the defect. Where a level lies outside the stack's gap, one of its charges is only metastable, and may lie several eV over a form that gives its carrier to the bands. A layer's band edges are calculated apart, in the same functional on a k-mesh, and lined up by the potential at its inner atoms. They are the bulk material's, and lack a thin layer's confinement, though a monolayer's are those of the lone sheet. A crystal's have r²SCAN's shift from spin–orbit coupling, which nothing else has, and a glass's lie in the tails of its bands. Against 10 measured levels of dangling bonds at Si and SiC under SiO₂, HSE06 was 0.58 eV off on average (28% of the gap). That failed our check, as it did no better between like cases than predicting no change. On Si its +1/0 levels were on average 0.31 eV too low (28%), and its 0/−1 levels 0.13 eV too high (12%). On SiC those of a C adatom over a second-layer C, which may not be the measured centre, were 2.01 eV too high (62%). On the hollow site, which was tried afterwards, its +1/0 level was 0.43 eV too low (13%), and its 0/−1 level 0.92 eV too high (28%). Against 46 measured levels of main-group defects in bulk crystals, placed in the middle of such stacks' channels, HSE06 gave a value for 43, and was 0.13 eV off on average (7% of the gap). That missed our marks, but beat predicting no change between like cases. Against 24 measured levels of transition metals placed likewise, HSE06 was 0.18 eV off on average (13% of the gap). That passed our check. Against 9 measured levels in insulators, which are less surely assigned, HSE06 gave a value for 7, and was 0.54 eV off on average (8% of the insulator's calculated gap), mostly too low. That missed our marks, but beat predicting no change between like cases. Against 36 measured valence offsets at insulators, HSE06 was 0.73 eV off on average (36% of their size), mostly too low. That missed our marks, but beat predicting no change between like cases. HSE06's isotropic hyperfine couplings were a median of 22% from 9 measured ones. That missed our marks, but beat predicting no change between like cases."], "members": [{"member": "0.6 Å into the GaN from interface 2, GaN(1-100) under SiO₂ (at N4, which was bonded to three Ga and one Si)", "note": "In HSE06 these two charges are never the lowest together. In HSE06's charge +3, +2, +1 and 0 a neighbouring O has moved into the vacant site and left its own, which makes another defect. So a level between such a charge and another joins two different defects. In HSE06 these atoms have left their sites in the clean stack, by up to 3.0 Å: in charge +2, O257. The energies and levels of such a charge include that rearrangement. A cell of twice the area moves HSE06's energy of charge +3 by +0.24 eV, so the values aren't converged to better than that.", "HSE06": 1.58, "HISS": 1.95, "TASK": 1.04, "r²SCAN": 0.94}, {"member": "1.8 Å into the GaN from interface 2, GaN(1-100) under SiO₂ (at N24, which was bonded to four Ga)", "note": "In HSE06 these two charges are never the lowest together. In HSE06's charge +3, +2 and +1 a neighbouring O has moved into the vacant site and left its own, which makes another defect. So a level between such a charge and another joins two different defects. In HSE06's charge +2 the defect's rebonding has left Si197 short of a bond, about 3 Å away and 0.7 Å into the amorphous SiO₂ from interface 2, GaN(1-100) under SiO₂. A carrier on such an atom counts as staying at the defect, but the place given and the model of the images don't follow it there. In HSE06's charge +3 one of the stack's own H atoms has left its bond (Ga10–H163), which makes another defect. Its energy and levels include that reaction. A cell of twice the area moves HSE06's energy of charge +2 by -0.49 eV and −2 by -0.29 eV, so the values aren't converged to better than that.", "HSE06": 1.81, "HISS": 2.2, "TASK": 1.44, "r²SCAN": 1.14}, {"member": "3.4 Å into the GaN from interface 2, GaN(1-100) under SiO₂ (at N39, which was bonded to four Ga)", "note": "In HSE06 these two charges are never the lowest together.", "HSE06": 0.63, "HISS": 0.97, "TASK": 0.18, "r²SCAN": 0.03}, {"member": "4.4 Å into the GaN from interface 2, GaN(1-100) under SiO₂ (at N50, which was bonded to four Ga)", "note": "In HSE06 these two charges are never the lowest together.", "HSE06": 0.37, "HISS": 0.71, "TASK": -0.05, "r²SCAN": -0.19}, {"member": "6.2 Å into the GaN from interface 2, GaN(1-100) under SiO₂ (at N71, which was bonded to four Ga)", "note": "In HSE06 these two charges are never the lowest together.", "HSE06": 0.4, "HISS": 0.74, "TASK": 0.0, "r²SCAN": -0.16}], "agreement": {"margin": 0.05, "HISS against HSE06": {"on_each_member's_sign": {"agree": 5, "disagree": 0}, "on_each_pair's_order": {"agree": 9, "disagree": 0, "too_close_to_tell": 1}, "mean_difference": 0.356, "mean_absolute_difference_as_percent_of_the_mean_size": 37.2, "mean_absolute_difference_in_changes_between_members_as_percent_of_their_mean_size": 3.2}, "TASK against HSE06": {"on_each_member's_sign": {"agree": 3, "disagree": 0, "too_close_to_tell": 2}, "on_each_pair's_order": {"agree": 9, "disagree": 0, "too_close_to_tell": 1}, "mean_difference": -0.436, "mean_absolute_difference_as_percent_of_the_mean_size": 45.5, "mean_absolute_difference_in_changes_between_members_as_percent_of_their_mean_size": 9.6}, "r²SCAN against HSE06": {"on_each_member's_sign": {"agree": 2, "disagree": 2, "too_close_to_tell": 1}, "on_each_pair's_order": {"agree": 9, "disagree": 0, "too_close_to_tell": 1}, "mean_difference": -0.606, "mean_absolute_difference_as_percent_of_the_mean_size": 63.3, "mean_absolute_difference_in_changes_between_members_as_percent_of_their_mean_size": 7.4}}}, {"quantity": "the level +3/+1, in eV over the valence edge of GaN", "methods_and_checks": ["Plane-wave PAW DFT, with waves that fade out about a cutoff of 510 eV and end at 561, the one k-point (¼, ¼, ¼) and 0.01 eV of Gaussian smearing. The meta-GGA r²SCAN and the screened hybrid HSE06 each relaxed all the atoms, at a fixed lattice. Each cell is a periodic stack of 200 to 350 atoms or so, and a charge's images are corrected for in a model of layered dielectrics. Each charge has the lowest form that a search found near that site with the charge kept at the defect. Where a level lies outside the stack's gap, one of its charges is only metastable, and may lie several eV over a form that gives its carrier to the bands. A layer's band edges are calculated apart, in the same functional on a k-mesh, and lined up by the potential at its inner atoms. They are the bulk material's, and lack a thin layer's confinement, though a monolayer's are those of the lone sheet. A crystal's have r²SCAN's shift from spin–orbit coupling, which nothing else has, and a glass's lie in the tails of its bands. Against 10 measured levels of dangling bonds at Si and SiC under SiO₂, HSE06 was 0.58 eV off on average (28% of the gap). That failed our check, as it did no better between like cases than predicting no change. On Si its +1/0 levels were on average 0.31 eV too low (28%), and its 0/−1 levels 0.13 eV too high (12%). On SiC those of a C adatom over a second-layer C, which may not be the measured centre, were 2.01 eV too high (62%). On the hollow site, which was tried afterwards, its +1/0 level was 0.43 eV too low (13%), and its 0/−1 level 0.92 eV too high (28%). Against 46 measured levels of main-group defects in bulk crystals, placed in the middle of such stacks' channels, HSE06 gave a value for 43, and was 0.13 eV off on average (7% of the gap). That missed our marks, but beat predicting no change between like cases. Against 24 measured levels of transition metals placed likewise, HSE06 was 0.18 eV off on average (13% of the gap). That passed our check. Against 9 measured levels in insulators, which are less surely assigned, HSE06 gave a value for 7, and was 0.54 eV off on average (8% of the insulator's calculated gap), mostly too low. That missed our marks, but beat predicting no change between like cases. Against 36 measured valence offsets at insulators, HSE06 was 0.73 eV off on average (36% of their size), mostly too low. That missed our marks, but beat predicting no change between like cases. HSE06's isotropic hyperfine couplings were a median of 22% from 9 measured ones. That missed our marks, but beat predicting no change between like cases."], "members": [{"member": "0.6 Å into the GaN from interface 2, GaN(1-100) under SiO₂ (at N4, which was bonded to three Ga and one Si)", "note": "In HSE06's charge +3, +2, +1 and 0 a neighbouring O has moved into the vacant site and left its own, which makes another defect. So a level between such a charge and another joins two different defects. In HSE06 these atoms have left their sites in the clean stack, by up to 3.0 Å: in charge +2, O257. The energies and levels of such a charge include that rearrangement. A cell of twice the area moves HSE06's energy of charge +3 by +0.24 eV, so the values aren't converged to better than that.", "HSE06": 1.2, "HISS": 1.51, "TASK": 0.89, "r²SCAN": 0.62}, {"member": "1.8 Å into the GaN from interface 2, GaN(1-100) under SiO₂ (at N24, which was bonded to four Ga)", "note": "In HSE06's charge +3, +2 and +1 a neighbouring O has moved into the vacant site and left its own, which makes another defect. So a level between such a charge and another joins two different defects. In HSE06's charge +2 the defect's rebonding has left Si197 short of a bond, about 3 Å away and 0.7 Å into the amorphous SiO₂ from interface 2, GaN(1-100) under SiO₂. A carrier on such an atom counts as staying at the defect, but the place given and the model of the images don't follow it there. In HSE06's charge +3 one of the stack's own H atoms has left its bond (Ga10–H163), which makes another defect. Its energy and levels include that reaction. A cell of twice the area moves HSE06's energy of charge +2 by -0.49 eV and −2 by -0.29 eV, so the values aren't converged to better than that.", "HSE06": 1.11, "HISS": 1.46, "TASK": 0.74, "r²SCAN": 0.53}, {"member": "3.4 Å into the GaN from interface 2, GaN(1-100) under SiO₂ (at N39, which was bonded to four Ga)", "HSE06": 0.56, "HISS": 0.92, "TASK": 0.09, "r²SCAN": 0.0}, {"member": "4.4 Å into the GaN from interface 2, GaN(1-100) under SiO₂ (at N50, which was bonded to four Ga)", "HSE06": 0.35, "HISS": 0.71, "TASK": -0.11, "r²SCAN": -0.18}, {"member": "6.2 Å into the GaN from interface 2, GaN(1-100) under SiO₂ (at N71, which was bonded to four Ga)", "HSE06": 0.38, "HISS": 0.73, "TASK": -0.07, "r²SCAN": -0.16}], "agreement": {"margin": 0.05, "HISS against HSE06": {"on_each_member's_sign": {"agree": 5, "disagree": 0}, "on_each_pair's_order": {"agree": 8, "disagree": 0, "too_close_to_tell": 2}, "mean_difference": 0.346, "mean_absolute_difference_as_percent_of_the_mean_size": 48.1, "mean_absolute_difference_in_changes_between_members_as_percent_of_their_mean_size": 4.5}, "TASK against HSE06": {"on_each_member's_sign": {"agree": 3, "disagree": 2}, "on_each_pair's_order": {"agree": 9, "disagree": 0, "too_close_to_tell": 1}, "mean_difference": -0.412, "mean_absolute_difference_as_percent_of_the_mean_size": 57.2, "mean_absolute_difference_in_changes_between_members_as_percent_of_their_mean_size": 16.9}, "r²SCAN against HSE06": {"on_each_member's_sign": {"agree": 2, "disagree": 2, "too_close_to_tell": 1}, "on_each_pair's_order": {"agree": 9, "disagree": 0, "too_close_to_tell": 1}, "mean_difference": -0.558, "mean_absolute_difference_as_percent_of_the_mean_size": 77.5, "mean_absolute_difference_in_changes_between_members_as_percent_of_their_mean_size": 5.8}}}, {"quantity": "the level +2/+1, in eV over the valence edge of GaN", "methods_and_checks": ["Plane-wave PAW DFT, with waves that fade out about a cutoff of 510 eV and end at 561, the one k-point (¼, ¼, ¼) and 0.01 eV of Gaussian smearing. The meta-GGA r²SCAN and the screened hybrid HSE06 each relaxed all the atoms, at a fixed lattice. Each cell is a periodic stack of 200 to 350 atoms or so, and a charge's images are corrected for in a model of layered dielectrics. Each charge has the lowest form that a search found near that site with the charge kept at the defect. Where a level lies outside the stack's gap, one of its charges is only metastable, and may lie several eV over a form that gives its carrier to the bands. A layer's band edges are calculated apart, in the same functional on a k-mesh, and lined up by the potential at its inner atoms. They are the bulk material's, and lack a thin layer's confinement, though a monolayer's are those of the lone sheet. A crystal's have r²SCAN's shift from spin–orbit coupling, which nothing else has, and a glass's lie in the tails of its bands. Against 10 measured levels of dangling bonds at Si and SiC under SiO₂, HSE06 was 0.58 eV off on average (28% of the gap). That failed our check, as it did no better between like cases than predicting no change. On Si its +1/0 levels were on average 0.31 eV too low (28%), and its 0/−1 levels 0.13 eV too high (12%). On SiC those of a C adatom over a second-layer C, which may not be the measured centre, were 2.01 eV too high (62%). On the hollow site, which was tried afterwards, its +1/0 level was 0.43 eV too low (13%), and its 0/−1 level 0.92 eV too high (28%). Against 46 measured levels of main-group defects in bulk crystals, placed in the middle of such stacks' channels, HSE06 gave a value for 43, and was 0.13 eV off on average (7% of the gap). That missed our marks, but beat predicting no change between like cases. Against 24 measured levels of transition metals placed likewise, HSE06 was 0.18 eV off on average (13% of the gap). That passed our check. Against 9 measured levels in insulators, which are less surely assigned, HSE06 gave a value for 7, and was 0.54 eV off on average (8% of the insulator's calculated gap), mostly too low. That missed our marks, but beat predicting no change between like cases. Against 36 measured valence offsets at insulators, HSE06 was 0.73 eV off on average (36% of their size), mostly too low. That missed our marks, but beat predicting no change between like cases. HSE06's isotropic hyperfine couplings were a median of 22% from 9 measured ones. That missed our marks, but beat predicting no change between like cases."], "members": [{"member": "0.6 Å into the GaN from interface 2, GaN(1-100) under SiO₂ (at N4, which was bonded to three Ga and one Si)", "note": "In HSE06 these two charges are never the lowest together. In HSE06's charge +3, +2, +1 and 0 a neighbouring O has moved into the vacant site and left its own, which makes another defect. So a level between such a charge and another joins two different defects. In HSE06 these atoms have left their sites in the clean stack, by up to 3.0 Å: in charge +2, O257. The energies and levels of such a charge include that rearrangement. A cell of twice the area moves HSE06's energy of charge +3 by +0.24 eV, so the values aren't converged to better than that.", "HSE06": 0.82, "HISS": 1.07, "TASK": 0.75, "r²SCAN": 0.29}, {"member": "1.8 Å into the GaN from interface 2, GaN(1-100) under SiO₂ (at N24, which was bonded to four Ga)", "note": "In HSE06 these two charges are never the lowest together. In HSE06's charge +3, +2 and +1 a neighbouring O has moved into the vacant site and left its own, which makes another defect. So a level between such a charge and another joins two different defects. In HSE06's charge +2 the defect's rebonding has left Si197 short of a bond, about 3 Å away and 0.7 Å into the amorphous SiO₂ from interface 2, GaN(1-100) under SiO₂. A carrier on such an atom counts as staying at the defect, but the place given and the model of the images don't follow it there. In HSE06's charge +3 one of the stack's own H atoms has left its bond (Ga10–H163), which makes another defect. Its energy and levels include that reaction. A cell of twice the area moves HSE06's energy of charge +2 by -0.49 eV and −2 by -0.29 eV, so the values aren't converged to better than that.", "HSE06": 0.4, "HISS": 0.72, "TASK": 0.03, "r²SCAN": -0.08}, {"member": "3.4 Å into the GaN from interface 2, GaN(1-100) under SiO₂ (at N39, which was bonded to four Ga)", "note": "In HSE06 these two charges are never the lowest together.", "HSE06": 0.49, "HISS": 0.87, "TASK": 0.01, "r²SCAN": -0.03}, {"member": "4.4 Å into the GaN from interface 2, GaN(1-100) under SiO₂ (at N50, which was bonded to four Ga)", "note": "In HSE06 these two charges are never the lowest together.", "HSE06": 0.33, "HISS": 0.71, "TASK": -0.17, "r²SCAN": -0.18}, {"member": "6.2 Å into the GaN from interface 2, GaN(1-100) under SiO₂ (at N71, which was bonded to four Ga)", "note": "In HSE06 these two charges are never the lowest together.", "HSE06": 0.35, "HISS": 0.73, "TASK": -0.14, "r²SCAN": -0.16}], "agreement": {"margin": 0.05, "HISS against HSE06": {"on_each_member's_sign": {"agree": 5, "disagree": 0}, "on_each_pair's_order": {"agree": 7, "disagree": 0, "too_close_to_tell": 3}, "mean_difference": 0.342, "mean_absolute_difference_as_percent_of_the_mean_size": 71.5, "mean_absolute_difference_in_changes_between_members_as_percent_of_their_mean_size": 28.6}, "TASK against HSE06": {"on_each_member's_sign": {"agree": 1, "disagree": 2, "too_close_to_tell": 2}, "on_each_pair's_order": {"agree": 7, "disagree": 0, "too_close_to_tell": 3}, "mean_difference": -0.382, "mean_absolute_difference_as_percent_of_the_mean_size": 79.9, "mean_absolute_difference_in_changes_between_members_as_percent_of_their_mean_size": 87.5}, "r²SCAN against HSE06": {"on_each_member's_sign": {"agree": 1, "disagree": 3, "too_close_to_tell": 1}, "on_each_pair's_order": {"agree": 7, "disagree": 0, "too_close_to_tell": 3}, "mean_difference": -0.51, "mean_absolute_difference_as_percent_of_the_mean_size": 106.7, "mean_absolute_difference_in_changes_between_members_as_percent_of_their_mean_size": 9.8}}}, {"quantity": "the level +1/0, in eV over the valence edge of GaN", "methods_and_checks": ["Plane-wave PAW DFT, with waves that fade out about a cutoff of 510 eV and end at 561, the one k-point (¼, ¼, ¼) and 0.01 eV of Gaussian smearing. The meta-GGA r²SCAN and the screened hybrid HSE06 each relaxed all the atoms, at a fixed lattice. Each cell is a periodic stack of 200 to 350 atoms or so, and a charge's images are corrected for in a model of layered dielectrics. Each charge has the lowest form that a search found near that site with the charge kept at the defect. Where a level lies outside the stack's gap, one of its charges is only metastable, and may lie several eV over a form that gives its carrier to the bands. A layer's band edges are calculated apart, in the same functional on a k-mesh, and lined up by the potential at its inner atoms. They are the bulk material's, and lack a thin layer's confinement, though a monolayer's are those of the lone sheet. A crystal's have r²SCAN's shift from spin–orbit coupling, which nothing else has, and a glass's lie in the tails of its bands. Against 10 measured levels of dangling bonds at Si and SiC under SiO₂, HSE06 was 0.58 eV off on average (28% of the gap). That failed our check, as it did no better between like cases than predicting no change. On Si its +1/0 levels were on average 0.31 eV too low (28%), and its 0/−1 levels 0.13 eV too high (12%). On SiC those of a C adatom over a second-layer C, which may not be the measured centre, were 2.01 eV too high (62%). On the hollow site, which was tried afterwards, its +1/0 level was 0.43 eV too low (13%), and its 0/−1 level 0.92 eV too high (28%). Against 46 measured levels of main-group defects in bulk crystals, placed in the middle of such stacks' channels, HSE06 gave a value for 43, and was 0.13 eV off on average (7% of the gap). That missed our marks, but beat predicting no change between like cases. Against 24 measured levels of transition metals placed likewise, HSE06 was 0.18 eV off on average (13% of the gap). That passed our check. Against 9 measured levels in insulators, which are less surely assigned, HSE06 gave a value for 7, and was 0.54 eV off on average (8% of the insulator's calculated gap), mostly too low. That missed our marks, but beat predicting no change between like cases. Against 36 measured valence offsets at insulators, HSE06 was 0.73 eV off on average (36% of their size), mostly too low. That missed our marks, but beat predicting no change between like cases. HSE06's isotropic hyperfine couplings were a median of 22% from 9 measured ones. That missed our marks, but beat predicting no change between like cases."], "members": [{"member": "0.6 Å into the GaN from interface 2, GaN(1-100) under SiO₂ (at N4, which was bonded to three Ga and one Si)", "note": "In HSE06 these two charges are never the lowest together. In HSE06's charge +3, +2, +1 and 0 a neighbouring O has moved into the vacant site and left its own, which makes another defect. So a level between such a charge and another joins two different defects. In HSE06 these atoms have left their sites in the clean stack, by up to 3.0 Å: in charge +2, O257. The energies and levels of such a charge include that rearrangement. A cell of twice the area moves HSE06's energy of charge +3 by +0.24 eV, so the values aren't converged to better than that.", "HSE06": 3.18, "HISS": 3.64, "TASK": 2.52, "r²SCAN": 2.52}, {"member": "1.8 Å into the GaN from interface 2, GaN(1-100) under SiO₂ (at N24, which was bonded to four Ga)", "note": "In HSE06 these two charges are never the lowest together. In HSE06's charge +3, +2 and +1 a neighbouring O has moved into the vacant site and left its own, which makes another defect. So a level between such a charge and another joins two different defects. In HSE06's charge +2 the defect's rebonding has left Si197 short of a bond, about 3 Å away and 0.7 Å into the amorphous SiO₂ from interface 2, GaN(1-100) under SiO₂. A carrier on such an atom counts as staying at the defect, but the place given and the model of the images don't follow it there. In HSE06's charge +3 one of the stack's own H atoms has left its bond (Ga10–H163), which makes another defect. Its energy and levels include that reaction. A cell of twice the area moves HSE06's energy of charge +2 by -0.49 eV and −2 by -0.29 eV, so the values aren't converged to better than that.", "HSE06": 4.16, "HISS": 4.69, "TASK": 3.87, "r²SCAN": 3.54}, {"member": "3.4 Å into the GaN from interface 2, GaN(1-100) under SiO₂ (at N39, which was bonded to four Ga)", "HSE06": 2.94, "HISS": 3.46, "TASK": 2.51, "r²SCAN": 2.28}, {"member": "4.4 Å into the GaN from interface 2, GaN(1-100) under SiO₂ (at N50, which was bonded to four Ga)", "HSE06": 2.97, "HISS": 3.44, "TASK": 2.58, "r²SCAN": 2.31}, {"member": "6.2 Å into the GaN from interface 2, GaN(1-100) under SiO₂ (at N71, which was bonded to four Ga)", "HSE06": 3.02, "HISS": 3.51, "TASK": 2.59, "r²SCAN": 2.36}], "agreement": {"margin": 0.05, "HISS against HSE06": {"on_each_member's_sign": {"agree": 5, "disagree": 0}, "on_each_pair's_order": {"agree": 7, "disagree": 0, "too_close_to_tell": 3}, "mean_difference": 0.494, "mean_absolute_difference_as_percent_of_the_mean_size": 15.2, "mean_absolute_difference_in_changes_between_members_as_percent_of_their_mean_size": 7.2}, "TASK against HSE06": {"on_each_member's_sign": {"agree": 5, "disagree": 0}, "on_each_pair's_order": {"agree": 5, "disagree": 2, "too_close_to_tell": 3}, "mean_difference": -0.44, "mean_absolute_difference_as_percent_of_the_mean_size": 13.5, "mean_absolute_difference_in_changes_between_members_as_percent_of_their_mean_size": 29.4}, "r²SCAN against HSE06": {"on_each_member's_sign": {"agree": 5, "disagree": 0}, "on_each_pair's_order": {"agree": 8, "disagree": 0, "too_close_to_tell": 2}, "mean_difference": -0.652, "mean_absolute_difference_as_percent_of_the_mean_size": 20.0, "mean_absolute_difference_in_changes_between_members_as_percent_of_their_mean_size": 3.0}}}, {"quantity": "the level +1/−1, in eV over the valence edge of GaN", "methods_and_checks": ["Plane-wave PAW DFT, with waves that fade out about a cutoff of 510 eV and end at 561, the one k-point (¼, ¼, ¼) and 0.01 eV of Gaussian smearing. The meta-GGA r²SCAN and the screened hybrid HSE06 each relaxed all the atoms, at a fixed lattice. Each cell is a periodic stack of 200 to 350 atoms or so, and a charge's images are corrected for in a model of layered dielectrics. Each charge has the lowest form that a search found near that site with the charge kept at the defect. Where a level lies outside the stack's gap, one of its charges is only metastable, and may lie several eV over a form that gives its carrier to the bands. A layer's band edges are calculated apart, in the same functional on a k-mesh, and lined up by the potential at its inner atoms. They are the bulk material's, and lack a thin layer's confinement, though a monolayer's are those of the lone sheet. A crystal's have r²SCAN's shift from spin–orbit coupling, which nothing else has, and a glass's lie in the tails of its bands. Against 10 measured levels of dangling bonds at Si and SiC under SiO₂, HSE06 was 0.58 eV off on average (28% of the gap). That failed our check, as it did no better between like cases than predicting no change. On Si its +1/0 levels were on average 0.31 eV too low (28%), and its 0/−1 levels 0.13 eV too high (12%). On SiC those of a C adatom over a second-layer C, which may not be the measured centre, were 2.01 eV too high (62%). On the hollow site, which was tried afterwards, its +1/0 level was 0.43 eV too low (13%), and its 0/−1 level 0.92 eV too high (28%). Against 46 measured levels of main-group defects in bulk crystals, placed in the middle of such stacks' channels, HSE06 gave a value for 43, and was 0.13 eV off on average (7% of the gap). That missed our marks, but beat predicting no change between like cases. Against 24 measured levels of transition metals placed likewise, HSE06 was 0.18 eV off on average (13% of the gap). That passed our check. Against 9 measured levels in insulators, which are less surely assigned, HSE06 gave a value for 7, and was 0.54 eV off on average (8% of the insulator's calculated gap), mostly too low. That missed our marks, but beat predicting no change between like cases. Against 36 measured valence offsets at insulators, HSE06 was 0.73 eV off on average (36% of their size), mostly too low. That missed our marks, but beat predicting no change between like cases. HSE06's isotropic hyperfine couplings were a median of 22% from 9 measured ones. That missed our marks, but beat predicting no change between like cases."], "members": [{"member": "0.6 Å into the GaN from interface 2, GaN(1-100) under SiO₂ (at N4, which was bonded to three Ga and one Si)", "note": "In HSE06's charge +3, +2, +1 and 0 a neighbouring O has moved into the vacant site and left its own, which makes another defect. So a level between such a charge and another joins two different defects. In HSE06 these atoms have left their sites in the clean stack, by up to 3.0 Å: in charge +2, O257. The energies and levels of such a charge include that rearrangement. A cell of twice the area moves HSE06's energy of charge +3 by +0.24 eV, so the values aren't converged to better than that.", "HSE06": 3.1, "HISS": 3.65, "TASK": 2.52, "r²SCAN": 2.51}, {"member": "1.8 Å into the GaN from interface 2, GaN(1-100) under SiO₂ (at N24, which was bonded to four Ga)", "note": "In HSE06's charge +3, +2 and +1 a neighbouring O has moved into the vacant site and left its own, which makes another defect. So a level between such a charge and another joins two different defects. In HSE06's charge +2 the defect's rebonding has left Si197 short of a bond, about 3 Å away and 0.7 Å into the amorphous SiO₂ from interface 2, GaN(1-100) under SiO₂. A carrier on such an atom counts as staying at the defect, but the place given and the model of the images don't follow it there. In HSE06's charge +3 one of the stack's own H atoms has left its bond (Ga10–H163), which makes another defect. Its energy and levels include that reaction. A cell of twice the area moves HSE06's energy of charge +2 by -0.49 eV and −2 by -0.29 eV, so the values aren't converged to better than that.", "HSE06": 3.65, "HISS": 4.16, "TASK": 3.28, "r²SCAN": 3.05}], "agreement": {"margin": 0.05, "HISS against HSE06": {"on_each_member's_sign": {"agree": 2, "disagree": 0}, "on_each_pair's_order": {"agree": 1, "disagree": 0}, "mean_difference": 0.53, "mean_absolute_difference_as_percent_of_the_mean_size": 15.7, "mean_absolute_difference_in_changes_between_members_as_percent_of_their_mean_size": 7.3}, "TASK against HSE06": {"on_each_member's_sign": {"agree": 2, "disagree": 0}, "on_each_pair's_order": {"agree": 1, "disagree": 0}, "mean_difference": -0.475, "mean_absolute_difference_as_percent_of_the_mean_size": 14.1, "mean_absolute_difference_in_changes_between_members_as_percent_of_their_mean_size": 38.2}, "r²SCAN against HSE06": {"on_each_member's_sign": {"agree": 2, "disagree": 0}, "on_each_pair's_order": {"agree": 1, "disagree": 0}, "mean_difference": -0.595, "mean_absolute_difference_as_percent_of_the_mean_size": 17.6, "mean_absolute_difference_in_changes_between_members_as_percent_of_their_mean_size": 1.8}}}, {"quantity": "the level 0/−1, in eV over the valence edge of GaN", "methods_and_checks": ["Plane-wave PAW DFT, with waves that fade out about a cutoff of 510 eV and end at 561, the one k-point (¼, ¼, ¼) and 0.01 eV of Gaussian smearing. The meta-GGA r²SCAN and the screened hybrid HSE06 each relaxed all the atoms, at a fixed lattice. Each cell is a periodic stack of 200 to 350 atoms or so, and a charge's images are corrected for in a model of layered dielectrics. Each charge has the lowest form that a search found near that site with the charge kept at the defect. Where a level lies outside the stack's gap, one of its charges is only metastable, and may lie several eV over a form that gives its carrier to the bands. A layer's band edges are calculated apart, in the same functional on a k-mesh, and lined up by the potential at its inner atoms. They are the bulk material's, and lack a thin layer's confinement, though a monolayer's are those of the lone sheet. A crystal's have r²SCAN's shift from spin–orbit coupling, which nothing else has, and a glass's lie in the tails of its bands. Against 10 measured levels of dangling bonds at Si and SiC under SiO₂, HSE06 was 0.58 eV off on average (28% of the gap). That failed our check, as it did no better between like cases than predicting no change. On Si its +1/0 levels were on average 0.31 eV too low (28%), and its 0/−1 levels 0.13 eV too high (12%). On SiC those of a C adatom over a second-layer C, which may not be the measured centre, were 2.01 eV too high (62%). On the hollow site, which was tried afterwards, its +1/0 level was 0.43 eV too low (13%), and its 0/−1 level 0.92 eV too high (28%). Against 46 measured levels of main-group defects in bulk crystals, placed in the middle of such stacks' channels, HSE06 gave a value for 43, and was 0.13 eV off on average (7% of the gap). That missed our marks, but beat predicting no change between like cases. Against 24 measured levels of transition metals placed likewise, HSE06 was 0.18 eV off on average (13% of the gap). That passed our check. Against 9 measured levels in insulators, which are less surely assigned, HSE06 gave a value for 7, and was 0.54 eV off on average (8% of the insulator's calculated gap), mostly too low. That missed our marks, but beat predicting no change between like cases. Against 36 measured valence offsets at insulators, HSE06 was 0.73 eV off on average (36% of their size), mostly too low. That missed our marks, but beat predicting no change between like cases. HSE06's isotropic hyperfine couplings were a median of 22% from 9 measured ones. That missed our marks, but beat predicting no change between like cases."], "members": [{"member": "0.6 Å into the GaN from interface 2, GaN(1-100) under SiO₂ (at N4, which was bonded to three Ga and one Si)", "note": "In HSE06 these two charges are never the lowest together. In HSE06's charge +3, +2, +1 and 0 a neighbouring O has moved into the vacant site and left its own, which makes another defect. So a level between such a charge and another joins two different defects. In HSE06 these atoms have left their sites in the clean stack, by up to 3.0 Å: in charge +2, O257. The energies and levels of such a charge include that rearrangement. A cell of twice the area moves HSE06's energy of charge +3 by +0.24 eV, so the values aren't converged to better than that.", "HSE06": 3.02, "HISS": 3.67, "TASK": 2.53, "r²SCAN": 2.49}, {"member": "1.8 Å into the GaN from interface 2, GaN(1-100) under SiO₂ (at N24, which was bonded to four Ga)", "note": "In HSE06 these two charges are never the lowest together. In HSE06's charge +3, +2 and +1 a neighbouring O has moved into the vacant site and left its own, which makes another defect. So a level between such a charge and another joins two different defects. In HSE06's charge +2 the defect's rebonding has left Si197 short of a bond, about 3 Å away and 0.7 Å into the amorphous SiO₂ from interface 2, GaN(1-100) under SiO₂. A carrier on such an atom counts as staying at the defect, but the place given and the model of the images don't follow it there. In HSE06's charge +3 one of the stack's own H atoms has left its bond (Ga10–H163), which makes another defect. Its energy and levels include that reaction. A cell of twice the area moves HSE06's energy of charge +2 by -0.49 eV and −2 by -0.29 eV, so the values aren't converged to better than that.", "HSE06": 3.13, "HISS": 3.63, "TASK": 2.68, "r²SCAN": 2.56}, {"member": "3.4 Å into the GaN from interface 2, GaN(1-100) under SiO₂ (at N39, which was bonded to four Ga)", "HSE06": 3.07, "HISS": 3.59, "TASK": 2.63, "r²SCAN": 2.49}, {"member": "4.4 Å into the GaN from interface 2, GaN(1-100) under SiO₂ (at N50, which was bonded to four Ga)", "HSE06": 3.14, "HISS": 3.62, "TASK": 2.72, "r²SCAN": 2.56}, {"member": "6.2 Å into the GaN from interface 2, GaN(1-100) under SiO₂ (at N71, which was bonded to four Ga)", "HSE06": 3.15, "HISS": 3.63, "TASK": 2.71, "r²SCAN": 2.57}], "agreement": {"margin": 0.05, "HISS against HSE06": {"on_each_member's_sign": {"agree": 5, "disagree": 0}, "on_each_pair's_order": {"agree": 0, "disagree": 0, "too_close_to_tell": 10}, "mean_difference": 0.526, "mean_absolute_difference_as_percent_of_the_mean_size": 17.0, "mean_absolute_difference_in_changes_between_members_as_percent_of_their_mean_size": 115.2}, "TASK against HSE06": {"on_each_member's_sign": {"agree": 5, "disagree": 0}, "on_each_pair's_order": {"agree": 5, "disagree": 0, "too_close_to_tell": 5}, "mean_difference": -0.448, "mean_absolute_difference_as_percent_of_the_mean_size": 14.4, "mean_absolute_difference_in_changes_between_members_as_percent_of_their_mean_size": 45.5}, "r²SCAN against HSE06": {"on_each_member's_sign": {"agree": 5, "disagree": 0}, "on_each_pair's_order": {"agree": 6, "disagree": 0, "too_close_to_tell": 4}, "mean_difference": -0.568, "mean_absolute_difference_as_percent_of_the_mean_size": 18.3, "mean_absolute_difference_in_changes_between_members_as_percent_of_their_mean_size": 33.3}}}, {"quantity": "the formation energy of charge +3, in eV, with atoms exchanged with their elements and the Fermi level at the valence edge of GaN"}, {"quantity": "the formation energy of charge +2, in eV, with atoms exchanged with their elements and the Fermi level at the valence edge of GaN"}, {"quantity": "the formation energy of charge +1, in eV, with atoms exchanged with their elements and the Fermi level at the valence edge of GaN"}, {"quantity": "the formation energy of charge 0, in eV, with atoms exchanged with their elements"}, {"quantity": "the formation energy of charge −1, in eV, with atoms exchanged with their elements and the Fermi level at the valence edge of GaN"}]}